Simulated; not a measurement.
{"formula": "CuAgAu2", "space_group": "P4/mmm", "property": "band gap", "method": {"name": "HSE06, without phonons or spin–orbit coupling", "program": "dft", "known_error": "In our tests HSE06 closed several narrow gaps, of up to 0.3 eV, and an optical one of 0.75 eV. A zero can also be false where the real crystal has a lower symmetry."}, "structure": {"cell": {"a": 2.892, "c": 7.627}, "sites": [["Cu", "1a", 0, 0, 0], ["Ag", "1b", 0, 0, 0.5], ["Au", "2h", 0.5, 0.5, 0.2261]], "relaxed_in": "r²SCAN", "starting_structure": "a calculated one from the Alexandria database"}, "values": {"band_gap_eV": 0.0, "band_gap_with_spin_orbit_eV": null}, "ground_state": {"method": "r²SCAN", "program": "dft", "energy_above_hull_meV_per_atom": 0, "band_gap_eV": 0.0, "band_gap_with_spin_orbit_eV": 0.0, "magnetic_order": "none"}, "notes_on_the_results": {"notes": ["HSE06 with spin–orbit coupling wasn't run, since so plain a metal would have no gap with it either."]}, "run_times": {"this_property": ["HSE06 single point with band energies (4 atoms, 324 k-points, bands at 8 k-points): 84 s on 16 vCPUs (AMD EPYC)."]}}